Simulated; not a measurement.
{"formula": "V2Ir3Pt", "space_group": "Cmmm", "property": "magnetocrystalline anisotropy and orbital moments", "method": {"name": "r²SCAN with spin–orbit coupling, in the projected form, by second variation, summed by tetrahedra", "program": "dft", "known_error": "On 20 ferromagnetic metals in our tests, given their measured structures and orders, it had the measured easy direction for 16 and the anisotropy constant within a factor of two for 10, but another order can reverse its sign. r²SCAN has no unique form for spins that can tilt. On 60 random magnets with small cells, in the DFT code but with smearing, older PAW data and coarser k-meshes, the spin–orbit part in its multicollinear form, which we trust less, differed from the projected form's by a median of 21%, and had the other sign for 6. In the projected form, second variation came within 10% of self-consistent runs for 56 of the 58 of those that had both."}, "notes": ["The anisotropy field is 2K/M, the magnetic hardness is √(K/μ₀M²), and the bound on the energy product is for a coercivity as large as that field.", "With so heavy an element, second variation can be a third off a self-consistent result.", "The anisotropy is for 0 K, and includes the dipolar energy. We haven't tested the orbital moments against measurements.", "An element's sites are numbered as they come in the structure.", "The remaining notes are on the crystal's structure and ground state.", "r²SCAN can give a metal moments that are too large, or that the real one lacks, and can choose the wrong order."], "structure": {"cell": {"a": 3.865, "b": 11.608, "c": 3.741}, "sites": [["V", "4i", 0, 0.3344, 0], ["Ir", "2c", 0.5, 0, 0.5], ["Ir", "4j", 0, 0.1688, 0.5], ["Pt", "2a", 0, 0, 0]], "relaxed_in": "r²SCAN", "starting_structure": "a calculated one from the Alexandria database"}, "values": {"anisotropy_constant_MJ_per_m3": 2.41, "anisotropy_energy_meV_per_magnetic_atom": 0.63, "easy_axis": "c", "hard_axis": "a", "direction_is_clear_of_the_k_point_error": true, "anisotropy_field_T": 29, "magnetic_hardness_parameter": 8.42, "bound_on_the_energy_product_kJ_per_m3": 9, "spin_magnetisation_T": 0.21, "orbital_moments_μB": {"spins along c": {"V": 0.021, "Ir1": 0.027, "Ir2": 0.019, "Pt": 0.025}, "spins along b": {"V": 0.001, "Ir1": 0.018, "Ir2": 0.036, "Pt": 0.012}}}, "ground_state": {"method": "r²SCAN", "program": "dft", "energy_above_hull_meV_per_atom": 75, "magnetic_order": "ferromagnetic"}, "notes_on_the_results": {"notes": ["Spin–orbit coupling is added to the collinear state by second variation. In r²SCAN the spin moments within atomic spheres are V 0.85, Ir1 −0.10, Ir2 −0.10, Pt −0.05 μB.", "The easiest direction is c. Spins along b cost 0.63 meV per magnetic atom more, and along a, the hardest, 0.74. The barrier between the first two is K = 2.41 MJ/m³, to within about 0.11 from the k-points and how they are summed.", "In meV per magnetic atom, the energy along b less that along c is made of +0.58 from spin–orbit coupling in second variation with smearing, +0.05 from removing the smearing and +0.00 from the dipolar fields between the atoms (without a sample's shape). Half the change in each element's spin–orbit energy is V −0.02, Ir +0.37, Pt +0.07. That splits what two elements cause together equally between them, and would add up to the first part if second order were exact.", "Orbital moments are means over a site's atoms, projected on orthogonalised (Löwdin) atomic orbitals, in second variation, and positive where parallel to the atom's spin.", "The dipolar part is summed over the spin density of the run without spin–orbit coupling. It leaves out each atom's field on itself, taking an atom to be all the points that lie nearest to it.", "In its projected form, r²SCAN sees the spin density only along the direction that is being tested, so a tilt of the spins away from that direction has no exchange field.", "The finest k-mesh has 16,200 points. The directions' energies are summed on it by tetrahedra, which have no smearing but converge more slowly with the k-mesh. The density, the spin and orbital moments and the elements' shares have a Gaussian smearing of 0.1 eV. The PAW data and the cutoff, of 627 eV, are the defaults of the DFT code."]}, "run_times": {"this_property": ["r²SCAN single point (6 atoms, 600 k-points, spin-polarised): 34 s on 4 vCPUs (Intel Xeon).", "NumPy and SciPy, dipolar sum over the spin density: 4 s on 4 vCPUs (Intel Xeon).", "r²SCAN single point with force-theorem magnetic anisotropy, continued from the converged state, 2 runs (6 atoms, 600 k-points, spin-polarised): 4.7 min (4,800-point k-mesh for the non-self-consistent bands) and 9.8 min (16,200-point k-mesh for the non-self-consistent bands) on 4 vCPUs (Intel Xeon).", "Together these used 61 vCPU-minutes."]}}